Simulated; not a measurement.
{"formula": "Ba3CaP2N6", "space_group": "P-3m1", "property": "refractive index and optical absorption", "method": {"name": "r²SCAN by independent particles, moved to HSE06's gap, without excitons, local fields, phonons or spin–orbit coupling", "program": "dft", "known_error": "In our tests on 54 crystals with direct gaps over 1.2 eV, it missed the refractive index measured below the gap by 3% on average, while Abbe numbers were about a quarter too high, and absorption near the edge was often only half the measured."}, "notes": ["Local fields, which are strong in a molecule or a molecular ion, would lower the index most along its bonds, and can halve the birefringence.", "The onsets share the error of HSE06's gap. In our tests on 150 semiconductors to which it gave 1 to 4 eV, HSE06 missed the measured gap by 0.3 eV on average, and was up to about 1 eV too narrow in ionic ones."], "caution": "Some of these results are doubtful; see the notes after them.", "values": {"refractive_index_at_long_wavelengths": 2.11, "electronic_permittivity": 4.44, "refractive_index_at_589_nm": 2.19, "refractive_index_at_589_nm_by_polarisation": {"across c": 2.25, "along c": 2.06}, "birefringence_at_long_wavelengths": 0.161, "birefringence_at_589_nm": 0.187, "abbe_number": null, "onset_of_direct_absorption_at_1_per_μm_eV": 3.36, "onset_above_band_gap_eV": 1.71, "onset_of_direct_absorption_at_10_per_μm_eV": 4.63, "direct_absorption_at_589_nm_per_μm": 0.0055, "efficiency_of_an_ideal_solar_cell_0.5_μm_thick_by_direct_absorption_percent": 1.4}, "structure": {"cell": {"a": 6.016, "c": 7.091}, "sites": [["Ba", "1a", 0, 0, 0], ["Ba", "2d", "1/3", "2/3", 0.2985], ["Ca", "1b", 0, 0, 0.5], ["P", "2d", "1/3", "2/3", 0.7315], ["N", "6i", 0.182, 0.818, 0.7205]], "relaxed_in": "r²SCAN", "starting_structure": "a calculated one from the Alexandria database"}, "ground_state": {"method": "r²SCAN", "program": "dft", "energy_above_hull_meV_per_atom": 61, "magnetic_order": "none"}, "notes_on_the_results": {"notes": ["Every transition is moved up by 0.71 eV, which makes the least direct gap 1.64 eV, as in HSE06. That is also its band gap.", "The transition across r²SCAN's least direct gap, at Γ, is forbidden or nearly so: its Kane energy 2|p|²/m is under 0.01 eV. No transition at that point up to 3.0 eV higher has a mean Kane energy of 1 eV.", "Direct absorption that is under 1 per μm, but can still matter in a thick piece, begins at the least direct gap of 1.64 eV.", "Some polarisation reaches 1 per μm at 3.16 eV, and at 3.64 eV all of them do, a spread of 0.48 eV. By axis, it is first reached at 3.16 eV across c and 3.64 eV along c.", "Up to 9 eV, the mean ε₂, smoothed, has a peak of 7.4 at 6.2 eV.", "Light of 589 nm lies above the direct gap, so the index there is the real part of a complex one, which we haven't tested and which can change fast with the wavelength. The mean index rises by 0.0639 from 656 to 486 nm, for an Abbe number of 18.6, which doesn't count, since the crystal absorbs at or near those wavelengths.", "Sunlight (AM1.5G) offers 24.3 mA/cm² above the band gap of 1.64 eV, of which a film 500 nm thick on a mirror, with no reflection at its front, absorbs 1.2. With only the radiative loss of a perfect absorber with that gap, a film's efficiency would be 1.4%.", "The remaining notes are on the crystal's structure and ground state.", "At its size, the gap in r²SCAN is typically 20 to 40% too narrow, by our tests, and can be under half the real one."]}, "run_times": {"this_property": ["HSE06 single point (12 atoms, 100 k-points): 16 s on 16 vCPUs (AMD EPYC).", "r²SCAN single point with independent-particle optics, 2 runs (12 atoms, 144 k-points): 14 s (1 k-point for the optics, 37 empty bands) and 13 min (65 empty bands) on 4 vCPUs (AMD EPYC).", "Together these used 57 vCPU-minutes."]}}